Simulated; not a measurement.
{"film": "amorphous In–Zn oxide (In:Zn = 1:3)", "defect": "an oxygen vacancy", "method": "Plane-wave PAW DFT in VASP 6.6.1, with the potentials In_d, Ga_d_GW, Zn, O and H, at 450 eV, in a periodic amorphous cell of about 72 metal atoms, made self-consistent at the one k-point (¼, ¼, ¼). Each run begins with a rough one in PBEsol, which in a charged cell gives a BRMIX warning, as it starts from neutral atoms. Every run is a single point at a structure that r²SCAN relaxed in our DFT code, in a cell that a learned potential had quenched. A defect's structure is a minimum from a search about one site. It needn't be the lowest there, nor its charge the stable one. The cell has one defect for about 100 O, and a uniform background cancels any charge. Its O are matched to the perfect film's by the least movement, which also names any vacant site, and a distance from the defect is from the nearest of that site and its H. r²SCAN and LAK are meta-GGAs, and HSE06 is a screened hybrid. A hyperfine coupling, as ESR or ENDOR sees it, is between the cell's one unpaired electron and a nucleus, with the atoms at rest, scalar relativity and no spin–orbit coupling. It has an isotropic (Fermi contact) part and a dipolar one, and its principal values include both. The core's polarisation is included for O, and left out for the metals. The nuclear g-factors are 5.586 for ¹H, −0.758 for ¹⁷O, 1.231 for ¹¹⁵In, 1.344 for ⁶⁹Ga and 0.350 for ⁶⁷Zn, from PySCF's table. An atom's spin is that within its own sphere, so the atoms' spins add up to less than one, and H's small sphere holds only about 37% of a neutral H atom's. The spread is the share of the atoms over which the spin lies, by the participation ratio of their spins' sizes. The pattern's standard deviation is that in field of all the ESR lines together, resolved splittings included, from the couplings of all the cell's In, Ga and H, taken as those isotopes, over all directions, at a g of 2 and in a much greater field. It isn't one line's width, and where one nucleus gives most of it, ESR may see separate lines. In, Ga and Zn count as bonded to O within 2.65, 2.35 and 2.5 Å, and to H within 2.45, 2.2 and 2.25, and H to O within 1.3.", "film's_making": "The film is modelled by 7 cubic, periodic and stoichiometric cells of 153 atoms, with no surface and no hydrogen of their own. A learned potential cooled each from a melt, at 30 K/ps from 1,900 to 700 K, at no pressure. Most compositions were cooled more slowly, but those like this one then tend to crystallise. 3 more of this film's cells were dropped for beginning to crystallise. r²SCAN relaxed the cells to zero pressure, though a cube keeps a shear stress of about 1 GPa, and aged them: it put a vacancy (neutral, and +2) or a proton at each O, or a hydride beside each metal atom, relaxed, undid that and relaxed again, and kept any form that was over 0.04 eV lower with no O–O or metal–metal bond. A wider search can still find lower ones. A sputtered or ALD film isn't made so, and its structure may differ.", "known_errors": "Such a form is almost never the stable one, and many sites have none. Of about 2,100, 99% lay over the mean of the two neighbouring charges in HSE06, and a neutral H atom by 1.7 to 3.2 eV. In eight small radicals in r²SCAN, each element's largest principal values were on average within 3% of those of PySCF with all electrons. In another, whose spin lies in a p orbital of O, r²SCAN's isotropic part there was 50% too large, and HSE06's 4%. At a Zn with spin in its d shell, the core's term that is left out can exceed the isotropic coupling. In six defects' cells in r²SCAN, four k-points moved the largest isotropic coupling by at most 3%, though in three the gap closed, so a larger cell, which wasn't tried, might not hold the electron so. LAK's and HSE06's values are at r²SCAN's structure, and would differ at their own. No second code has repeated a film.", "lab_check": "Against the largest principal values at ten nuclei, of interstitial Zn in ZnSe, H in CaF₂, muonium in MgO and the radicals ZnH, GaO and InO, HSE06's median miss was 5%, with eight within 30%, which passes our bars of 15% and three quarters. r²SCAN's was 5%, and LAK's 6%. But the only Ga and In among them, in GaO and InO, were 46 and 68% too small in HSE06, 30 and 44% in r²SCAN, and 10 and 12% in LAK. We found no measured coupling of a vacancy, or in a film.", "series": "Hyperfine couplings: oxygen vacancies in amorphous In–Zn oxide (In:Zn = 1:3)", "cell": {"name": "cell 7, site 131", "atoms_with_no_defect": "In18 Zn54 O81", "side_Å": 12.42, "film's_density_g/cm³": 6.03}, "charge": "+1", "metals_about_the_vacant_site_in_the_perfect_film": "InZn3", "atoms_within_4_Å_of_the_defect_or_described_below,_by_their_numbers_in_this_cell,_xyz_in_Å": "the vacant site: 0.00 0.00 0.00; In 13: -0.92 -1.55 0.48; O 81: 1.72 0.76 -0.81; Zn 40: 0.67 -0.31 -2.02; Zn 53: -1.07 2.10 0.67; Zn 65: 2.29 0.31 0.92; O 86: 0.18 -1.57 2.23; O 115: 0.66 2.97 0.54; O 103: -2.10 2.11 -0.96; O 73: -2.73 -1.35 -0.73; O 150: -1.71 1.36 2.30; O 131: -0.17 -2.02 -2.48; O 137: 0.09 1.40 -2.96; In 6: 1.09 2.71 -1.50; O 111: 3.02 -1.41 1.08; O 112: -0.39 -3.53 -0.01; Zn 42: -3.36 0.51 -1.36; O 122: -2.44 -2.05 2.00; Zn 60: -2.11 -0.42 3.14; O 106: 2.68 1.70 2.12; Zn 58: -2.13 -1.94 -2.54; O 125: 2.33 -0.76 -3.02; Zn 71: 3.49 0.42 -1.72; In 11: -1.00 -3.07 3.43; In 4: -4.05 -2.49 0.46; In 1: 0.58 0.17 5.37", "about_this_form": ["In r²SCAN this form's highest filled level lies over the conduction edge or within 0.6 eV of it, so in a larger cell the band may take its electrons."], "electrons": "one more than O²⁻, OH⁻, H⁻ and H₂ need", "energy_over_the_mean_of_the_two_neighbouring_charges'_forms_in_HSE06_in_dft,_which_is_positive_if_this_form_is_never_the_stable_one_eV": 1.0, "spin's_spread": {"r²SCAN": 0.088, "LAK": 0.066, "HSE06": 0.055}, "atom_with_the_most_spin_in_its_sphere": {"r²SCAN": "In 13", "LAK": "In 13", "HSE06": "In 13"}, "nuclei,_which_are_any_H_and_the_atoms_with_the_most_spin_or_contact_density": [{"nucleus": "¹¹⁵In of atom 13", "neighbours": "O at 2.07, 2.11, 2.18 and 2.21 Å; nearest metal Zn at 3.12 Å", "from_the_defect_Å": 1.87, "in_the_perfect_film": "O at 2.06, 2.07, 2.09, 2.16 and 2.19 Å; nearest metal Zn at 3.17 Å", "moved_from_there_Å": 0.19, "spin_in_s,_p_and_d": {"r²SCAN": "0.092 0.058 0.005", "LAK": "0.108 0.071 0.002", "HSE06": "0.119 0.064 0.007"}, "isotropic_coupling_MHz": {"r²SCAN": 2850, "LAK": 3198, "HSE06": 3381}, "principal_values_MHz": {"r²SCAN": [2792, 2793, 2965], "LAK": [3124, 3130, 3338], "HSE06": [3310, 3314, 3520]}}, {"nucleus": "¹⁷O of atom 73", "neighbours_(and_how_many_O_each_metal_has)": "Zn at 1.99 Å (4 O), Zn at 2.06 Å (5 O), In at 2.12 Å (5 O), In at 2.18 Å (4 O)", "from_the_defect_Å": 3.13, "in_the_perfect_film": "Zn at 1.96 Å (4 O), Zn at 2.07 Å (5 O), In at 2.10 Å (5 O), In at 2.16 Å (5 O)", "moved_from_there_Å": 0.08, "spin_in_s,_p_and_d": {"r²SCAN": "0.008 0.041 0.000", "LAK": "0.009 0.048 0.000", "HSE06": "0.010 0.045 0.000"}, "isotropic_coupling_MHz": {"r²SCAN": -78, "LAK": -81, "HSE06": -91}, "principal_values_MHz": {"r²SCAN": [-69, -70, -93], "LAK": [-73, -73, -98], "HSE06": [-81, -81, -109]}}, {"nucleus": "¹⁷O of atom 86", "neighbours_(and_how_many_O_each_metal_has)": "In at 2.06 Å (6 O), In at 2.07 Å (4 O), In at 2.25 Å (6 O)", "from_the_defect_Å": 2.73, "in_the_perfect_film": "In at 2.03 Å (6 O), In at 2.07 Å (5 O), In at 2.10 Å (6 O)", "moved_from_there_Å": 0.28, "spin_in_s,_p_and_d": {"r²SCAN": "0.007 0.041 0.000", "LAK": "0.008 0.049 0.000", "HSE06": "0.009 0.046 0.000"}, "isotropic_coupling_MHz": {"r²SCAN": -64.7, "LAK": -69.6, "HSE06": -76.4}, "principal_values_MHz": {"r²SCAN": [-56.7, -56.9, -80.6], "LAK": [-60.9, -61.3, -86.5], "HSE06": [-67.0, -67.2, -95.0]}}, {"nucleus": "⁶⁷Zn of atom 40", "neighbours": "O at 1.92, 1.96, 1.99 and 2.04 Å; nearest metal Zn at 2.62 Å", "from_the_defect_Å": 2.15, "in_the_perfect_film": "O at 2.02, 2.03, 2.06, 2.09 and 2.10 Å; nearest metal Zn at 2.76 Å", "moved_from_there_Å": 0.18, "spin_in_s,_p_and_d": {"r²SCAN": "0.002 0.003 0.010", "LAK": "0.001 0.002 0.012", "HSE06": "0.004 0.004 0.009"}, "isotropic_coupling_MHz": {"r²SCAN": 10.7, "LAK": 5.4, "HSE06": 14.3}, "principal_values_MHz": {"r²SCAN": [7.8, 11.2, 13.1], "LAK": [2.1, 5.6, 8.4], "HSE06": [11.4, 14.4, 17.2]}}, {"nucleus": "¹¹⁵In of atom 11", "neighbours": "O at 2.17, 2.23, 2.23, 2.25, 2.28 and 2.31 Å; nearest metal Zn at 2.89 Å", "from_the_defect_Å": 4.71, "in_the_perfect_film": "O at 2.10, 2.17, 2.18, 2.26, 2.36 and 2.36 Å; nearest metal Zn at 2.95 Å", "moved_from_there_Å": 0.1, "spin_in_s,_p_and_d": {"r²SCAN": "0.009 0.000 0.000", "LAK": "0.008 0.000 0.000", "HSE06": "0.009 0.001 0.000"}, "isotropic_coupling_MHz": {"r²SCAN": 274, "LAK": 225, "HSE06": 263}, "principal_values_MHz": {"r²SCAN": [273, 274, 276], "LAK": [224, 224, 227], "HSE06": [261, 262, 265]}}, {"nucleus": "¹¹⁵In of atom 4", "neighbours": "O at 2.06, 2.10, 2.12, 2.21 and 2.27 Å; nearest metal Zn at 3.09 Å", "from_the_defect_Å": 4.78, "in_the_perfect_film": "O at 2.07, 2.10, 2.12, 2.26 and 2.26 Å; nearest metal In at 3.19 Å", "moved_from_there_Å": 0.15, "spin_in_s,_p_and_d": {"r²SCAN": "0.007 0.002 0.000", "LAK": "0.006 0.001 0.000", "HSE06": "0.008 0.002 0.000"}, "isotropic_coupling_MHz": {"r²SCAN": 209, "LAK": 171, "HSE06": 212}, "principal_values_MHz": {"r²SCAN": [207, 208, 213], "LAK": [168, 169, 175], "HSE06": [209, 210, 216]}}, {"nucleus": "¹¹⁵In of atom 1", "neighbours": "O at 2.06, 2.20, 2.20, 2.22 and 2.24 Å; nearest metal Zn at 3.39 Å", "from_the_defect_Å": 5.4, "in_the_perfect_film": "O at 2.06, 2.19, 2.20, 2.23 and 2.25 Å; nearest metal Zn at 3.42 Å", "moved_from_there_Å": 0.02, "spin_in_s,_p_and_d": {"r²SCAN": "0.004 0.000 0.000", "LAK": "0.003 0.000 0.000", "HSE06": "0.003 0.000 0.000"}, "isotropic_coupling_MHz": {"r²SCAN": 130, "LAK": 91, "HSE06": 91}, "principal_values_MHz": {"r²SCAN": [129, 130, 130], "LAK": [90, 91, 91], "HSE06": [91, 91, 92]}}], "ESR_pattern's_standard_deviation_mT": {"whole": {"r²SCAN": 296.0, "LAK": 330.2, "HSE06": 349.6}, "without_the_nucleus_that_adds_most": {"r²SCAN": 45.3, "LAK": 35.6, "HSE06": 41.4}}, "run_times": ["r²SCAN single point with spin, and hyperfine couplings, in VASP (152 atoms): 1,446 s on 16 vCPUs (AMD EPYC).", "LAK single point with spin, and hyperfine couplings, in VASP (152 atoms): 1,725 s on 16 vCPUs (AMD EPYC).", "HSE06 single point with spin, and hyperfine couplings, in VASP (152 atoms): 2,895 s on 32 vCPUs (Intel Xeon)."]}